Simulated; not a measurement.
{"formula": "Ti2FeRh9", "space_group": "P4/mmm", "property": "magnetic ground state among collinear orders", "method": {"name": "r²SCAN", "program": "dft", "known_error": "On metals of V to Ni other than oxides and halides in our tests, it told rightly whether a magnet has a net moment or is an antiferromagnet in 82 of 96, made strong magnets' net moments 14% too large on average, and gave moments to 13 of 22 that have no magnetic order. Its competing phases and elements may have used any of our builds. Put on one zero, their energies agreed within 0.13 meV per atom in nine of ten, but about one magnetic run in fifty ended in another state."}, "notes": ["The moments are spins alone, and a site's is that within a sphere whose radius is about 0.4 of its atom's shortest bond.", "A label such as Rh1 counts that element's sites, in the structure's order.", "The polarisation is averaged over about 0.1 eV.", "Moments that are too large can reverse the polarisation's sign, as they do in iron.", "r²SCAN puts the magnetic metals Cr, Fe and Co too low in energy beside many of their compounds, so one that has been made can seem unstable, most of all where that element is among its competing phases.", "In our tests r²SCAN made most magnetic metals' net moments too large, a few by over half. A weak moment can be several times too large, and even a large one may not be real."], "caution": "Some of these results are doubtful; see the notes after them.", "values": {"magnetic_order": "ferromagnetic", "kind_of_order_is_decided_in_this_method": true, "net_moment_μB_per_formula_unit": 3.3, "magnetisation_T": 0.23, "site_moments_μB": {"Ti": -0.09, "Fe": 3.32, "Rh1": 0.15, "Rh2": -0.05, "Rh4": 0.12}, "spin_polarisation_at_fermi_level_percent": 4, "list_of_orders": [{"order": "parallel spins", "energy_meV_per_magnetic_atom": 0}, {"order": "spins opposed in none of the Fe–Fe pairs at 3.80 Å and all at 11.42 Å", "energy_meV_per_magnetic_atom": 5.7}, {"order": "spins opposed in 1/4 of the Fe–Fe pairs at 3.80 Å and none at 11.42 Å", "energy_meV_per_magnetic_atom": 42}, {"order": "spins opposed in half of the Fe–Fe pairs at 3.80 Å and none at 11.42 Å", "energy_meV_per_magnetic_atom": 47}, {"order": "spins opposed in all of the Fe–Fe pairs at 3.80 Å and all at 11.42 Å", "energy_meV_per_magnetic_atom": 151}]}, "structure": {"cell": {"a": 3.805, "c": 11.422}, "sites": [["Ti", "2g", 0, 0, 0.3323], ["Fe", "1a", 0, 0, 0], ["Rh", "1c", 0.5, 0.5, 0], ["Rh", "2e", 0, 0.5, 0.5], ["Rh", "2h", 0.5, 0.5, 0.3323], ["Rh", "4i", 0, 0.5, 0.1642]], "relaxed_in": "r²SCAN", "starting_structure": "a calculated one from the Alexandria database"}, "ground_state": {"method": "r²SCAN", "program": "dft", "energy_above_hull_meV_per_atom": 7}, "notes_on_the_results": {"notes": ["By their coarse meshes of k-points, the list's energies can be several meV off.", "This is the lowest state found from eight collinear starts. The list's distances and energies, per Fe, are from rougher runs with fewer k-points, on the structure relaxed from parallel spins. With the full k-points, and relaxed only where that promised a gain, the best other state lies 4.2 meV per Fe higher. The list leaves out further states, from +54 up."]}}